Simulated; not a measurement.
{"formula": "UCu2Si2", "space_group": "I4/mmm", "property": "Bader charges", "method": {"name": "r²SCAN, with Bader's analysis of the density", "program": "our DFT code", "known_error": "In our tests on over 100 crystals, our DFT code's and VASP's mean charges of an element differed by 0.01 e in the median, and by about 0.3 e at most, in perchlorates, where our DFT code's match a calculation with all the electrons."}, "notes": ["A Bader charge is not an oxidation state: in a salt it's usually smaller, and in an alloy it also counts how the atoms share the space.", "Our own script averages the atoms' charges, and gives any maximum of the density on a bond between two like atoms of a non-metal or metalloid to those atoms.", "The values leave out spin–orbit coupling.", "The remaining notes are on the crystal's structure and ground state.", "A partly filled 5f shell has several states in r²SCAN, and a calculation can end in one that is up to 0.1 eV per atom above the lowest, with another gap and another ranking of the magnetic orders. In our tests, r²SCAN's volumes for metals with moments on uranium ran from 4% too small to 7% too large.", "DFT can miss strong correlation in the 5f bands of uranium, so the real states at the Fermi level may be quite different.", "r²SCAN can give a metal moments that are too large, or that the real one lacks, and can choose the wrong order."], "caution": "Some of these results are doubtful; see the notes after them.", "structure": {"cell": {"a": 3.983, "c": 9.992}, "sites": [["U", "2a", 0, 0, 0], ["Cu", "4d", 0, 0.5, 0.25], ["Si", "4e", 0, 0, 0.3807]], "relaxed_in": "r²SCAN", "starting_structure": "a measured one from the Crystallography Open Database"}, "values": {"mean_charges_e": null}, "ground_state": {"method": "r²SCAN", "program": "our DFT code", "energy_above_hull_meV_per_atom": 0, "magnetic_order": "antiferromagnetic"}, "notes_on_the_results": {"notes": ["A run for this analysis departs from the ground state's: the energy differs by over 25 meV per atom. So one of the two isn't converged, or they are in different states. For that reason its figures, which follow, don't count as the crystal's values.", "Bader charges, in e, as each element's mean: U +1.52, Cu −0.28 and Si −0.48.", "The atoms' regions have mean volumes, in Å³, of: U 20.4, Cu 13.3 and Si 16.2.", "The remaining notes are on the crystal's structure and ground state.", "The ground state's moments on uranium are the spins alone, without the orbital moments that spin–orbit coupling brings. The real moments on uranium, and their order, may be quite different, and in many such metals they vanish."]}, "run_times": {"this_property": ["Our DFT code, r²SCAN single point with Bader charges (10 atoms, 588 k-points, spin-polarised): 29 s on 16 vCPUs (AMD EPYC)."]}}